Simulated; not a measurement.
{"formula": "HfNi3Pt4", "space_group": "I4/mmm", "property": "magnetic ground state among collinear orders", "method": {"name": "r²SCAN", "program": "dft", "known_error": "On metals of V to Ni other than oxides and halides in our tests, it told rightly whether a magnet has a net moment or is an antiferromagnet in 82 of 96, made strong magnets' net moments 14% too large on average, and gave moments to 13 of 22 that have no magnetic order. Its competing phases and elements may have used any of our builds. Put on one zero, their energies agreed within 0.13 meV per atom in nine of ten, but about one magnetic run in fifty ended in another state."}, "notes": ["The moments are spins alone, and a site's is that within a sphere whose radius is about 0.4 of its atom's shortest bond.", "A label such as Ni1 counts that element's sites, in the structure's order.", "The values with spin–orbit coupling rest on a further run, with no atom moved and the spins started along c. All the others leave it out.", "Moments that are too large can reverse the polarisation's sign, as they do in iron.", "In our tests r²SCAN made most magnetic metals' net moments too large, a few by over half. A weak moment can be several times too large, and even a large one may not be real."], "caution": "Some of these results are doubtful; see the notes after them.", "structure": {"cell": {"a": 3.9, "c": 14.869}, "sites": [["Hf", "2a", 0, 0, 0], ["Ni", "2b", 0, 0, 0.5], ["Ni", "4e", 0, 0, 0.2531], ["Pt", "8g", 0, 0.5, 0.1305]], "relaxed_in": "r²SCAN", "starting_structure": "a calculated one from the Alexandria database"}, "values": {"magnetic_order": "ferromagnetic", "kind_of_order_is_decided_in_this_method": false, "net_moment_μB_per_formula_unit": 2.76, "magnetisation_T": 0.28, "site_moments_μB": {"Hf": -0.04, "Ni1": 0.41, "Ni2": 0.95, "Pt": 0.18}, "spin_polarisation_at_fermi_level_percent": -58, "with_spin_orbit": {"sizes_of_spin_moments_μB": {"Ni": {"from": 0.38, "to": 0.91}, "Pt": 0.17}, "net_spin_moment_μB_per_formula_unit": 2.62}, "without_it_on_the_same_k_points": {"sizes_of_spin_moments_μB": {"Ni": {"from": 0.42, "to": 0.94}, "Pt": 0.17}, "net_spin_moment_μB_per_formula_unit": 2.72}, "list_of_orders": [{"order": "parallel spins", "energy_meV_per_magnetic_atom": 0}, {"order": "spins opposed in none of the Ni2–Ni2 pairs at 2.76 Å and all at 7.34 Å (0.9 μB on only 2/3 of the Ni)", "energy_meV_per_magnetic_atom": 5.1}, {"order": "spins opposed in half of the Ni2–Ni2 pairs at 2.76 Å, all of the Ni1–Ni2 pairs at 3.67 Å and none of the Ni2–Ni2 pairs at 7.34 Å", "energy_meV_per_magnetic_atom": 19.2}, {"order": "spins opposed in all of the Ni2–Ni2 pairs at 2.76 Å and all at 7.34 Å (0.9 μB on only 2/3 of the Ni)", "energy_meV_per_magnetic_atom": 31}]}, "ground_state": {"method": "r²SCAN", "program": "dft", "energy_above_hull_meV_per_atom": 94}, "notes_on_the_results": {"notes": ["By their coarse meshes of k-points, the list's energies can be several meV off.", "The polarisation is averaged over about 0.1 eV, and is negative since it favours the minority spin.", "The magnetic order is undecided, since the lowest states are too close to rank with confidence. One of them has opposed spins and no net moment, and the values are for another.", "This is the lowest state found from 11 collinear starts. The list's distances and energies, per magnetic atom, are from rougher runs with fewer k-points, on the structure relaxed from parallel spins. With the two compared states relaxed and with the full k-points, the best other state lies 3.7 meV per magnetic atom higher. The list leaves out further states, from +22 up. The atoms that count as magnetic here are 2/3 of the Ni."]}}